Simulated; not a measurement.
{"material": "amorphous Al₀.₇Hf₀.₃O₁N₀.₄₃ on GaN", "family": "amorphous insulators on GaN and silicon carbide", "design": {"channel": "GaN", "host": "Al", "guest": "Hf", "share": 0.3, "nitrogen": 0.3}, "what": "one cell of amorphous Al₀.₇Hf₀.₃O₁N₀.₄₃", "formula": "Al35Hf15N21O51", "method": "Quenched from the melt with the learned potential PET-MAD, which also gave the vibrations, and relaxed with its cell in r²SCAN (our DFT code). The gap with vibrations is from one snapshot, so its difference from the gap at rest is noisy. A gap is at Γ. It passes over one filled level for every 20 anions, and up to as many empty ones that are spread over fewer than ten atoms. Our DFT code is version 0.2.0, and VASP is version 6.6.1, in our patched build r10. PET-MAD gives forces in two ways, as the gradient of its energy and by a quicker direct prediction, which needn't agree with it. This cell was quenched with the gradient, and the glasses in the method's own check against measurements with the direct forces. The optical permittivity is from r²SCAN in VASP.", "check_against_measurements": {"summary": "Barriers for holes were compared with 18 photoemission values from three groups, mostly of simple oxides on GaN. A change of insulator within one group's values was 0.63 eV off, against 1.03 eV for predicting no change, but among the metal oxides alone it was hardly better than predicting no change. Barriers for electrons failed the same check (1.6 eV off, no better than no change), and oxynitrides, the interface's own dipole and the other properties are unchecked.", "properties": {"barrier for holes": {"bar": "missed, with an error in a change of 0.63 eV, where 0.5 was allowed and predicting no change gives 1.03", "least_change_taken_as_resolved": "0.65 eV"}}, "failed": {"barrier for electrons": "an error in a change of 1.63 eV, against a bar of 0.50 and 1.60 for predicting no change"}}, "known_limit": "Against 12 measured cases on GaN and SiC, ten of this method's conduction edges were within about 0.8 eV, as often high as low. MgO's was about 3 eV too low, and that of an oxide of Al and Ti 1.5 eV too high. So a change in the barrier for electrons between insulators was no better than predicting none.", "caveats": ["By our own rule, a cell is partly crystallised if its cations' strongest Bragg peak is over half a perfect crystal's. Glassy ones have 0.15 to 0.4 of it, and some lie between.", "The hybrid's gaps of these glasses can miss those of real films by about 2 eV either way. Silica's is 9.9 eV against a measured 8.9 (Afanas'ev and Stesmans, 2000), and MgO's barriers on GaN are 2.3 eV for holes and 0.1 for electrons, against a measured 1.2 and 2.8 (Supardan and colleagues, 2019)."], "quench_ps": 13.8, "partly_crystallised": false, "density_g_cm3": 5.637, "optical_permittivity_zz": 3.893, "gap_ev": {"r2scan": 3.509, "hse06": 4.371, "dielectric_dependent_pbe0": 5.165, "dielectric_dependent_pbe0_with_vibrations": 5.071}, "cations": {"Al": {"anions_around": 4.286, "median_bond_angstrom": 1.845}, "Hf": {"anions_around": 6.333, "median_bond_angstrom": 2.139}}, "largest_force_left_ev_angstrom": 0.018, "structure_from_learned_potential": {"lattice_angstrom": [[11.167, 0.0, 0.0], [0.0, 11.167, 0.0], [0.0, 0.0, 11.167]], "sites_fractional": [["Hf", 0.3693, 0.561, 0.2504], ["O", 0.2309, 0.5665, 0.141], ["N", 0.6812, 0.2555, 0.0982], ["O", 0.484, 0.4308, 0.3046], ["Al", 0.0382, 0.9137, 0.2404], ["O", 0.0903, 0.7706, 0.2268], ["O", 0.453, 0.2296, 0.2098], ["Al", 0.4826, 0.2689, 0.851], ["Al", 0.603, 0.4394, 0.4068], ["Hf", 0.5412, 0.5761, 0.988], ["O", 0.0074, 0.8007, 0.6414], ["O", 0.6788, 0.0488, 0.3792], ["O", 0.523, 0.0278, 0.1262], ["Al", 0.6223, 0.1791, 0.4609], ["O", 0.2695, 0.4281, 0.3533], ["Al", 0.5926, 0.4648, 0.7072], ["N", 0.3248, 0.9214, 0.2046], ["Hf", 0.2735, 0.4388, 0.9919], ["N", 0.2411, 0.1802, 0.2718], ["Al", 0.1266, 0.4476, 0.4206], ["O", 0.9599, 0.3071, 0.661], ["N", 0.372, 0.8922, 0.9716], ["O", 0.2871, 0.3665, 0.6345], ["Al", 0.3764, 0.0908, 0.1837], ["O", 0.6538, 0.2994, 0.3442], ["N", 0.1472, 0.7583, 0.8716], ["Al", 0.144, 0.1507, 0.3932], ["O", 0.8683, 0.426, 0.1329], ["O", 0.2151, 0.8319, 0.4854], ["N", 0.0807, 0.2873, 0.4694], ["Al", 0.7438, 0.8907, 0.9488], ["Al", 0.5486, 0.3525, 0.1658], ["O", 0.4776, 0.6644, 0.1474], ["O", 0.0922, 0.008, 0.1224], ["Al", 0.3595, 0.2932, 0.3242], ["Al", 0.2729, 0.6842, 0.5231], ["O", 0.6648, 0.5813, 0.3806], ["N", 0.7511, 0.5795, 0.9454], ["Al", 0.4783, 0.9631, 0.867], ["O", 0.5285, 0.7472, 0.9271], ["Hf", 0.8593, 0.5845, 0.3527], ["Hf", 0.5768, 0.7686, 0.7211], ["N", 0.7456, 0.4248, 0.7406], ["O", 0.8364, 0.6705, 0.191], ["Al", 0.3239, 0.8542, 0.3555], ["N", 0.0186, 0.5651, 0.0328], ["Hf", 0.8103, 0.2858, 0.2358], ["O", 0.0656, 0.0084, 0.37], ["Al", 0.2474, 0.1502, 0.8823], ["O", 0.7474, 0.248, 0.5408], ["Al", 0.9084, 0.0488, 0.0864], ["Al", 0.8317, 0.6651, 0.8309], ["O", 0.5978, 0.8296, 0.2987], ["O", 0.1392, 0.3288, 0.0685], ["O", 0.5438, 0.5991, 0.7625], ["N", 0.1474, 0.5643, 0.549], ["Al", 0.0174, 0.638, 0.6222], ["Al", 0.625, 0.1138, 0.0433], ["O", 0.8944, 0.6269, 0.5244], ["O", 0.3367, 0.2921, 0.904], ["O", 0.5588, 0.3987, 0.9077], ["N", 0.765, 0.1536, 0.7747], ["O", 0.7585, 0.034, 0.0207], ["O", 0.8557, 0.4054, 0.387], ["Al", 0.9973, 0.3912, 0.0361], ["Hf", 0.0408, 0.9053, 0.8296], ["O", 0.7555, 0.7261, 0.7098], ["N", 0.04, 0.0487, 0.691], ["O", 0.1806, 0.9988, 0.8943], ["Hf", 0.1523, 0.2181, 0.6458], ["Hf", 0.4924, 0.8435, 0.1085], ["O", 0.812, 0.7685, 0.3734], ["Al", 0.139, 0.1788, 0.1376], ["Al", 0.662, 0.046, 0.7235], ["Al", 0.5633, 0.708, 0.4019], ["N", 0.8744, 0.9472, 0.2219], ["O", 0.524, 0.1211, 0.9052], ["O", 0.8761, 0.8118, 0.8958], ["N", 0.3871, 0.6911, 0.3924], ["Hf", 0.3279, 0.7492, 0.8506], ["O", 0.5332, 0.4611, 0.5471], ["O", 0.4186, 0.4365, 0.0958], ["Al", 0.435, 0.3347, 0.5847], ["Al", 0.238, 0.5109, 0.6837], ["O", 0.319, 0.652, 0.6748], ["Al", 0.8395, 0.0264, 0.3655], ["Hf", 0.808, 0.7916, 0.5475], ["O", 0.9581, 0.1961, 0.1382], ["N", 0.5714, 0.0602, 0.586], ["O", 0.123, 0.232, 0.8239], ["Hf", 0.068, 0.9454, 0.5446], ["O", 0.3145, 0.1332, 0.7312], ["N", 0.4152, 0.8836, 0.7261], ["N", 0.5375, 0.2984, 0.7022], ["O", 0.4229, 0.9501, 0.4363], ["N", 0.6391, 0.9199, 0.8224], ["O", 0.444, 0.2395, 0.459], ["O", 0.1793, 0.4934, 0.8313], ["N", 0.9631, 0.5826, 0.7672], ["Al", 0.8547, 0.5812, 0.0685], ["Al", 0.5823, 0.9369, 0.4427], ["Al", 0.7063, 0.2757, 0.6889], ["Al", 0.0892, 0.6236, 0.1772], ["N", 0.6184, 0.7985, 0.5341], ["O", 0.0396, 0.5411, 0.3115], ["O", 0.6407, 0.478, 0.1152], ["O", 0.3622, 0.5863, 0.9271], ["N", 0.9122, 0.3399, 0.9066], ["O", 0.8804, 0.9546, 0.5054], ["O", 0.2154, 0.0844, 0.5264], ["Al", 0.9053, 0.286, 0.4921], ["Al", 0.7602, 0.8168, 0.2233], ["O", 0.8814, 0.1774, 0.3676], ["O", 0.6823, 0.8256, 0.0818], ["Al", 0.2386, 0.9569, 0.048], ["Hf", 0.9393, 0.1726, 0.8166], ["Al", 0.078, 0.6101, 0.8841], ["Al", 0.9058, 0.4263, 0.761], ["Hf", 0.3902, 0.0198, 0.6068], ["Hf", 0.734, 0.3885, 0.9611], ["O", 0.9574, 0.0362, 0.9322], ["O", 0.2751, 0.1207, 0.0486]]}, "structure_after_r2scan": {"lattice_angstrom": [[11.194, 0.07, 0.062], [0.07, 11.126, 0.064], [0.062, 0.064, 11.193]], "sites_fractional": [["Hf", 0.3682, 0.5612, 0.2504], ["O", 0.2298, 0.5664, 0.1421], ["N", 0.6812, 0.2543, 0.0994], ["O", 0.4842, 0.4309, 0.3041], ["Al", 0.0391, 0.9153, 0.2397], ["O", 0.0864, 0.7702, 0.2212], ["O", 0.455, 0.2275, 0.2127], ["Al", 0.4815, 0.27, 0.8521], ["Al", 0.6021, 0.4395, 0.4052], ["Hf", 0.5413, 0.5766, 0.9875], ["O", 0.0066, 0.7988, 0.638], ["O", 0.6801, 0.0482, 0.3792], ["O", 0.5228, 0.0267, 0.1234], ["Al", 0.6249, 0.1788, 0.4624], ["O", 0.27, 0.4272, 0.3541], ["Al", 0.5913, 0.4651, 0.7053], ["N", 0.3265, 0.9216, 0.2052], ["Hf", 0.2726, 0.4404, 0.9939], ["N", 0.2427, 0.1808, 0.2714], ["Al", 0.127, 0.447, 0.4214], ["O", 0.9585, 0.307, 0.6603], ["N", 0.3718, 0.8886, 0.972], ["O", 0.2866, 0.3668, 0.6342], ["Al", 0.3775, 0.0904, 0.1847], ["O", 0.6536, 0.2985, 0.3454], ["N", 0.1471, 0.7567, 0.8693], ["Al", 0.145, 0.1504, 0.3931], ["O", 0.8659, 0.4261, 0.1322], ["O", 0.216, 0.8321, 0.485], ["N", 0.0793, 0.2867, 0.4684], ["Al", 0.7441, 0.8915, 0.9489], ["Al", 0.5479, 0.3512, 0.1657], ["O", 0.4766, 0.6635, 0.1471], ["O", 0.0948, 0.0117, 0.1238], ["Al", 0.3603, 0.2918, 0.3259], ["Al", 0.2732, 0.6838, 0.5225], ["O", 0.6648, 0.5807, 0.379], ["N", 0.7512, 0.5797, 0.9446], ["Al", 0.4772, 0.9621, 0.8672], ["O", 0.5331, 0.7475, 0.9269], ["Hf", 0.8587, 0.5847, 0.3532], ["Hf", 0.5779, 0.7683, 0.7229], ["N", 0.7438, 0.4243, 0.7421], ["O", 0.8363, 0.6707, 0.1908], ["Al", 0.3268, 0.8568, 0.3572], ["N", 0.0174, 0.5628, 0.0326], ["Hf", 0.809, 0.2863, 0.2354], ["O", 0.0671, 0.0081, 0.3693], ["Al", 0.2472, 0.1525, 0.8824], ["O", 0.7484, 0.2475, 0.5416], ["Al", 0.9065, 0.0515, 0.0858], ["Al", 0.8331, 0.6677, 0.8314], ["O", 0.5981, 0.8296, 0.299], ["O", 0.1383, 0.3276, 0.0688], ["O", 0.5415, 0.5985, 0.7632], ["N", 0.1482, 0.5638, 0.548], ["Al", 0.0168, 0.6371, 0.6205], ["Al", 0.6247, 0.1139, 0.0424], ["O", 0.8936, 0.6245, 0.5246], ["O", 0.3354, 0.2939, 0.9037], ["O", 0.5573, 0.3969, 0.9102], ["N", 0.7651, 0.1523, 0.775], ["O", 0.759, 0.0343, 0.019], ["O", 0.853, 0.4055, 0.3868], ["Al", 0.995, 0.3868, 0.0372], ["Hf", 0.0439, 0.9081, 0.8318], ["O", 0.756, 0.7279, 0.7108], ["N", 0.0414, 0.0478, 0.6913], ["O", 0.1823, 0.9995, 0.8963], ["Hf", 0.1517, 0.2173, 0.6458], ["Hf", 0.4938, 0.8424, 0.1089], ["O", 0.8116, 0.7703, 0.3735], ["Al", 0.1426, 0.1778, 0.1381], ["Al", 0.6615, 0.0465, 0.7242], ["Al", 0.5633, 0.7075, 0.4028], ["N", 0.8749, 0.9492, 0.2211], ["O", 0.5233, 0.1211, 0.9048], ["O", 0.8772, 0.8129, 0.8955], ["N", 0.3885, 0.6913, 0.3927], ["Hf", 0.3266, 0.7489, 0.8499], ["O", 0.5327, 0.4612, 0.546], ["O", 0.4158, 0.4342, 0.0978], ["Al", 0.4348, 0.3348, 0.5858], ["Al", 0.2376, 0.511, 0.6838], ["O", 0.318, 0.6511, 0.6737], ["Al", 0.8402, 0.0261, 0.3651], ["Hf", 0.8092, 0.7907, 0.5471], ["O", 0.955, 0.1991, 0.1356], ["N", 0.5735, 0.0596, 0.5861], ["O", 0.1218, 0.2324, 0.8227], ["Hf", 0.0668, 0.9448, 0.5442], ["O", 0.3145, 0.1345, 0.7305], ["N", 0.4158, 0.8856, 0.7261], ["N", 0.5378, 0.2994, 0.7032], ["O", 0.4245, 0.9526, 0.4363], ["N", 0.6386, 0.92, 0.8239], ["O", 0.4439, 0.2392, 0.4615], ["O", 0.1816, 0.4945, 0.8325], ["N", 0.9632, 0.5819, 0.7669], ["Al", 0.8526, 0.5809, 0.0688], ["Al", 0.5831, 0.9369, 0.4426], ["Al", 0.707, 0.2761, 0.6891], ["Al", 0.0863, 0.6221, 0.1753], ["N", 0.619, 0.7969, 0.5345], ["O", 0.0389, 0.5399, 0.3116], ["O", 0.6388, 0.4768, 0.1141], ["O", 0.3625, 0.5879, 0.9296], ["N", 0.9115, 0.3402, 0.9062], ["O", 0.8805, 0.9545, 0.5051], ["O", 0.2155, 0.0844, 0.526], ["Al", 0.9045, 0.2855, 0.4904], ["Al", 0.761, 0.8181, 0.2233], ["O", 0.8823, 0.177, 0.367], ["O", 0.6837, 0.8261, 0.0827], ["Al", 0.2412, 0.9574, 0.0498], ["Hf", 0.9372, 0.1743, 0.8167], ["Al", 0.0768, 0.609, 0.8834], ["Al", 0.9037, 0.4269, 0.7601], ["Hf", 0.3917, 0.0219, 0.6063], ["Hf", 0.7327, 0.3884, 0.9591], ["O", 0.959, 0.0372, 0.9334], ["O", 0.2778, 0.1208, 0.0482]]}, "run_times": ["r²SCAN and HSE06 on the channel's crystal in our DFT code (4 atoms): 11 s on 16 vCPUs (Intel Xeon).", "melt and quench of the insulator on the channel with PET-MAD, 10 runs (305 atoms): 1,012 to 1,659 s each on 16 vCPUs (AMD EPYC, Intel Xeon).", "r²SCAN relaxation of the stack in our DFT code, 10 runs (395 atoms): 404 to 1,120 s each on 16 vCPUs (Intel Xeon).", "melt, quench and vibrations of the glass with PET-MAD, on its energy's gradient, 6 runs (122 atoms): 3,407 to 4,444 s each on 4 vCPUs (AMD EPYC).", "r²SCAN relaxation of the glass in our DFT code, 6 runs (122 atoms): 259 to 600 s each on 16 vCPUs (AMD EPYC, Intel Xeon).", "levels of the glass in our DFT code, once with HSE06 and twice with dielectric-dependent PBE0, 6 runs (122 atoms): 296 to 599 s each on 16 vCPUs (AMD EPYC, Intel Xeon)."]}